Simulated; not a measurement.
{"formula": "HfTi4Ir5", "space_group": "P4/mmm", "property": "Bader charges", "method": {"name": "r²SCAN, with Bader's analysis of the density", "program": "our DFT code", "known_error": "In our tests on over 100 crystals, our DFT code's and VASP's mean charges of an element differed by 0.01 e in the median, and by about 0.3 e at most, in perchlorates, where our DFT code's match a calculation with all the electrons."}, "notes": ["A Bader charge is not an oxidation state: in a salt it's usually smaller, and in an alloy it also counts how the atoms share the space.", "Our own script averages the atoms' charges, and gives any maximum of the density on a bond between two like atoms of a non-metal or metalloid to those atoms.", "Electrons between the atoms, as in an electride, count as an atom's unless the density has a maximum there.", "The values leave out spin–orbit coupling."], "values": {"mean_charges_e": {"Hf": 1.6, "Ti": 1.56, "Ir": -1.57}, "mean_basin_volumes_Å3": {"Hf": 12.8, "Ti": 8.8, "Ir": 21.0}}, "structure": {"cell": {"a": 2.963, "c": 17.451}, "sites": [["Hf", "1a", 0, 0, 0], ["Ti", "2g", 0, 0, 0.2055], ["Ti", "2g", 0, 0, 0.4014], ["Ir", "1d", 0.5, 0.5, 0.5], ["Ir", "2h", 0.5, 0.5, 0.1137], ["Ir", "2h", 0.5, 0.5, 0.3003]], "relaxed_in": "r²SCAN", "starting_structure": "a calculated one from the Alexandria database"}, "ground_state": {"method": "r²SCAN", "program": "our DFT code", "energy_above_hull_meV_per_atom": 43, "magnetic_order": "none"}, "run_times": {"this_property": ["Our DFT code, r²SCAN single point with Bader charges (10 atoms, 576 k-points): 33 s on 4 vCPUs (AMD EPYC)."]}}